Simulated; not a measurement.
{"formula": "YRh2Ga2", "space_group": "P4/nmm", "property": "optical response and colour of a metal", "method": {"name": "r²SCAN", "program": "dft", "known_error": "In our tests on 21 metals, its reflectance near 633 nm missed the measured one by 4 percentage points in the median, but by 19 to 28 in copper, TiN and AuAl₂, and in an earlier test by 38 in VN."}, "notes": ["The spectrum is that of independent particles, without local fields or spin–orbit coupling. The free electrons' damping isn't calculated, but taken as 0.1 eV. The transitions between bands are smeared by 0.1 eV, and their lifetimes, which would smooth peaks and dips, are left out.", "A reflectance is a flat surface's at normal incidence, and the colour is that of its mirror reflection in daylight. They and ε are means over polarisations. The film is free-standing and has that mean ε, and the sunlight is AM1.5G. The sphere is far smaller than the wavelength, and a value for a range is a mean over photon energy.", "The lowest plasmon is taken as the first energy at which ε₁ rises through zero with an ε₂ under 2, or under 5 if that zero is sharp. The strongest peak of energy loss can lie far higher. Over 8 eV ε₁ often grazes zero, so the plasmon can be many eV wide, and another zero could have counted. Its energy hasn't been tested against measurement."], "caution": "The crystal's structure or ground state is in some doubt; see the notes after the results.", "values": {"unscreened_plasma_energy_of_free_electrons_eV": 4.31, "least_unscreened_plasma_energy_over_polarisations_eV": 3.45, "polarisation_of_plasmon_and_onset": "across c", "lowest_plasmon_eV": 13.72, "interband_onset_eV": null, "reflectance_percent": {"450 nm": 56, "550 nm": 54, "633 nm": 54, "650 nm": 55}, "permittivity_at_633_nm": {"ε1": -3.2, "ε2": 16}, "interband_ε2": {"0.5 eV": 71, "0.75 eV": 43, "1 eV": 41, "1.25 eV": 31, "1.5 eV": 27, "2 eV": 16, "3 eV": 10, "5 eV": 6.1}, "plasmonic_quality_−ε1/ε2_at_633_nm": 0.21, "colour_CIELAB": {"L*": 79, "a*": 0, "b*": -1, "C*": 1}, "sunlight_absorbed_by_an_opaque_piece_percent": 38, "daylight_through_a_10_nm_film_percent": 27, "width_of_hyperbolic_range_eV": 0.0, "absorption_of_a_small_sphere_in_water_um2_per_um3": {"400 to 700 nm": 19, "700 to 1350 nm": 5.0}, "mean_interband_ε2_from_800_to_2500_nm": 40}, "structure": {"origin_choice": 2, "cell": {"a": 4.242, "c": 9.86}, "sites": [["Y", "2c", 0.25, 0.25, 0.2365], ["Rh", "2a", 0.75, 0.25, 0], ["Rh", "2c", 0.25, 0.25, 0.6283], ["Ga", "2b", 0.75, 0.25, 0.5], ["Ga", "2c", 0.25, 0.25, 0.874]], "relaxed_in": "r²SCAN", "starting_structure": "a calculated one from the Open Quantum Materials Database"}, "ground_state": {"method": "r²SCAN", "program": "dft", "energy_above_hull_meV_per_atom": 10, "magnetic_order": "none"}, "notes_on_the_results": {"notes": ["The free electrons' plasma energy is 4.31 eV (4.7 across c and 3.5 along c). The plasmon is given for light polarised across c, where the crystal conducts best. That polarisation's ε₁ first rises through zero at 4.70 eV, but with an ε₂ of 5.1 that is too damped to count as a plasmon. The lowest zero that is sharp, or has little loss, is the plasmon at 13.72 eV.", "For light polarised across c, the ε₂ of the transitions between bands is already over 1 at 0.3 eV, the lowest energy that is looked at, so no onset is given. A clear window, in which it stays under 1 just above the plasmon, is looked for only where the plasmon lies under 5 eV.", "The absorption of a small sphere of it in water has no strong, clear peak between 0.5 and 5 eV, but rises to 61 μm² per μm³ by 5 eV. The sphere's plasmon needs ε₁ near −3.5 and a small ε₂.", "From 4.82 eV to 7.21 eV, ε₁ is negative for one polarisation and positive for another, and that is the widest of several such stretches. But to count as hyperbolic it has to be larger in size than ε₂ in both, and no such range is 0.05 eV wide. Within that stretch it comes nearest at 6.23 eV, where ε is 1.4 + 5.1i across c and −1.3 + 4.9i along c.", "The remaining notes are on the crystal's structure and ground state.", "Another structure of this formula, one from Alexandria in space group I4/mmm, lies 7 meV per atom below the crystal."]}, "run_times": {"this_property": ["r²SCAN single point with independent-particle optics (10 atoms, 300 k-points, 75-point k-mesh for the optics, 159 bands, k·p interpolation between the k-points): 76 s on 4 vCPUs (AMD EPYC)."]}}